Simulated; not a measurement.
{"formula": "AgCl", "space_group": "Fm-3m", "property": "the electronic and static permittivities, Born charges and optical vibrations at Γ", "method": {"name": "the dielectric response, starting from the crystal as relaxed in HSE06", "program": "our DFT code", "run_in": "HSE06", "as_run": ["Our DFT code calculated the response to a field and the vibrations at Γ by perturbation theory in HSE06, for the relaxed crystal."], "by_quantity": ["birefringence: HSE06, of the electrons alone, at long wavelengths; in size", "refractive index: HSE06, of the electrons alone, at long wavelengths"], "in_general": "Perturbation theory gives the electronic permittivity and, except in most magnets, the Born charges. Where it can't take the ground state's functional, another stands in. Harmonic vibrations give the ions' part. Against measurements, r²SCAN's electronic permittivity was typically 5% off (HSE06's 2%), at worst 31% high or 66% low, and the top frequency 3%. Across 120 crystals, r²SCAN's static permittivity was typically 4% off below 20, and 21% above. Our DFT code gives the electrons' response and force constants. A repeat uses VASP. Our own scripts take slopes where runs give only forces or Berry phases, impose symmetry and sum rules, find the modes, and apply Gonze and Lee's formulas."}, "notes": ["Our DFT code calculated the response to a field and the vibrations at Γ by perturbation theory in HSE06, for the relaxed crystal."], "values": {"electronic_permittivity": 4.09, "static_permittivity": 14.3, "refractive_index": 2.022, "birefringence": 0, "lowest_optical_vibration_at_Γ_in_cm⁻¹": 93, "highest_vibration_at_Γ_without_the_longitudinal_shift_in_cm⁻¹": 93, "highest_vibration_at_Γ_with_the_longitudinal_shift_in_cm⁻¹": 173}, "structure": {"cell": {"a": 5.606}, "sites": [["Ag", "4a", 0, 0, 0], ["Cl", "4b", 0.5, 0.5, 0.5]], "relaxed_in": "HSE06", "starting_structure": "a measured one from the Crystallography Open Database"}, "notes_on_the_results": {"notes": ["Electronic permittivity ε∞, with the ions held: 4.09. Well below the gap and above the vibrations, the mean gives a refractive index of 2.022.", "Born charges in e, as means over directions: Ag +1.45, Cl −1.45.", "Static permittivity, with the ions free and the cell held: 14.3. The ions' part comes from the vibration at 93 cm⁻¹, whose kinetic energy is 75% Cl and 25% Ag.", "Optical vibrations at Γ, without the longitudinal shift, in cm⁻¹: 93* (×3). Those marked * are infrared-active. With the field that a long polar wave brings, the highest frequency in any direction is 173 cm⁻¹."]}, "run_times": {"this_calculation": ["Our DFT code, HSE06 DFPT Γ-point phonons with their ground state (2 atoms, 6×6×6 k-mesh): 17 s on 16 vCPUs (Intel Xeon).", "Our DFT code, HSE06 single point (2 atoms, 4×4×4 k-mesh): 22 s on 16 vCPUs (Intel Xeon).", "Our DFT code, HSE06 DFPT permittivity and Born charges with their ground state (2 atoms, 4×4×4 k-mesh, 4×4×4 k-mesh for the field's response in a reduced basis, 3×3×3 k-mesh for the exact exchange in that response): 2.6 min on 16 vCPUs (Intel Xeon).", "Together these used 51 vCPU-minutes."]}}